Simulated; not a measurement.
{"property": "binding energies and charge levels of a defect pair", "host": "anatase TiO₂", "formula": "TiO2", "space_group": "I4_1/amd", "defect": "Nb on a site of Ti next to Y on a site of Ti", "symbol": "Nb_Ti–Y_Ti", "method": "The defects' values and the gaps are calculated by DFT, and not measured. The main ones are the hybrid HSE06's, with r²SCAN's beside them where those were obtained. The program is the DFT code, a plane-wave PAW code, at 420 eV, with one mean-value k-point in each supercell. In every functional the cell is held at r²SCAN's lattice, and the host's sites and the distances between them are r²SCAN's. At each charge r²SCAN relaxed many starts in the small cell (sites, bonds made or broken, spins and random moves), and the best of those in the main cell. HSE06 then relaxed the best few at the charges that might be stable, with further starts where a carrier might settle on one atom. Charged cells have Kumagai and Oba's correction (Phys. Rev. B 89, 195205), by our own code, with the static permittivity. Band edges are the perfect crystal's in the same functional, a hybrid's from a coarse mesh plus r²SCAN's change to a fine one, and they aren't shifted to the measured gap. As a check of the size, r²SCAN's lowest structures were relaxed again in the large cell. There is no spin–orbit coupling, dispersion term or vibrational energy. Each run's spin is collinear and fixed. Open shells with no net spin were tried only on dangling bonds in a covalent crystal, or where some moments had turned over by themselves. Holes on separate anions were mostly tried only with parallel spins, so their net spin is undecided.", "known_error": "Against 60 measured levels of pairs, most of them in Si and none a deep one in an oxide, this method's HSE06 missed by 0.09 eV on average and by at most 0.42, so close levels or spins may be in the wrong order, and 14 of the 60 came out metastable or at or beyond a band's edge. Against 18 measured binding energies HSE06 missed by 0.21 eV on average and by at most 0.74, nearly always binding too strongly. Other functionals' values weren't checked against measurements. Levels in wide-gap oxides and nitrides are probably less sure, since they move with the share of exact exchange. The large cell moved about 95% of r²SCAN's levels and bindings by 0.09 eV or less, though it tends to move a layered host's further. Searching 61 defects again, with three times the random moves, found a lower state in HSE06 for 5 of them, by 0.2 to 0.5 eV, and at 7 of 183 stable charges.", "definitions": "The two parts are nearest neighbours of their kinds of site, and an interstitial lies beside its partner or on an atom beside it. A binding energy is the separate parts' energy less the pair's, so it's positive where they attract. At a fixed charge the parts share it in the cheapest way that their counted states allow, which may leave a hole (h⁺) or an electron (e⁻) to the crystal. At a given Fermi level each has its own stable charge, and electrons come and go at that level. A neutral defect is the lowest of its neutral state and its charged ones with their carriers given to the crystal, at the band's edge or self-trapped. Each charge has the lowest sites, shape and spin that were found for it, so a level may join states on unlike sites. Levels are thermodynamic. Stable charges, structures and unlabelled values are HSE06's. A level at or just beyond an edge is of a localised state, and may lie inside the real gap, above all where HSE06's is too narrow. Another functional's values are for the same charges, from its own valence band, and may lie outside its own gap. They're left out where no such state was obtained in it, or its lowest isn't counted. A state isn't counted if a carrier has over 30% of its weight spread on the far half of the atoms, so shallow, hydrogen-like levels are missing, and such a donor or acceptor shows as charged across the gap. Nor is one in which the host breaks down at an extreme charge, by joining its anions with more holes than the parts bring or by further atoms leaving their sites, though most that have a milder charge's shape do count, as do most pairs with v_O at +2. Such states weren't searched in full. A state's energy is its cell's less the perfect cell's, with its electrons exchanged at the valence band's top and no reservoir for its atoms. Its nearest atoms are in Å from its middle. An atom's moment is the spin in its share of the cell, which can be a neighbour's dangling bond's. A small v is a vacancy.", "notes_with_values_in_HSE06_unless_they_name_another_method": ["Some of these results are doubtful; see the notes after them."], "band_gap_eV": {"HSE06": 3.65, "r2SCAN": 2.53}, "binding_energies": {"at_fixed_charge": [{"reaction": "Nb_Ti(+1) + Y_Ti(+1) → Nb_Ti–Y_Ti(+2)", "binding_eV": {"HSE06": -0.06, "r2SCAN": -0.05, "r2SCAN_in_the_large_cell": -0.03}}, {"reaction": "Nb_Ti(+1) + Y_Ti(0) → Nb_Ti–Y_Ti(+1)", "binding_eV": {"HSE06": 0.03, "r2SCAN": 0.03, "r2SCAN_in_the_large_cell": 0.04}}, {"reaction": "Nb_Ti(+1) + Y_Ti(-1) → Nb_Ti–Y_Ti(0)", "binding_eV": {"HSE06": 0.09, "r2SCAN": 0.08, "r2SCAN_in_the_large_cell": 0.11}}], "by_fermi_level_in_HSE06": [{"fermi_level": "the host's own trapped hole's", "reaction": "Nb_Ti(+1) + Y_Ti(+1) → Nb_Ti–Y_Ti(+2)", "doubt": "Undecided, since in HSE06 it would move by -0.9 eV with the rearranged states that aren't counted.", "binding_eV": {"HSE06": -0.06}}, {"fermi_level": "mid-gap", "reaction": "Nb_Ti(+1) + Y_Ti(-1) → Nb_Ti–Y_Ti(0)", "binding_eV": {"HSE06": 0.09}}, {"fermi_level": "the conduction band's bottom", "reaction": "Nb_Ti(+1) + Y_Ti(-1) → Nb_Ti–Y_Ti(0)", "binding_eV": {"HSE06": 0.09}}], "between_neutral_defects_in_HSE06": {"binding_eV": {"HSE06": 2.79}, "with_their_carriers_in_the_crystal": ["Nb_Ti(+1)"]}}, "stable_charges_in_HSE06": [2, 1, 0], "charge_transition_levels": [{"transition": "(+2/+1)", "above_valence_band_eV": {"HSE06": 0.76, "r2SCAN": 0.09, "r2SCAN_in_the_large_cell": 0.1}, "below_conduction_band_in_HSE06_eV": 2.89}, {"transition": "(+1/0)", "above_valence_band_eV": {"HSE06": 0.89, "r2SCAN": 0.21, "r2SCAN_in_the_large_cell": 0.2}, "below_conduction_band_in_HSE06_eV": 2.76}], "parts_alone": {"Nb_Ti": {"stable_charges_in_HSE06": [1], "charge_transition_levels": []}, "Y_Ti": {"stable_charges_in_HSE06": [1, 0, -1], "charge_transition_levels": [{"transition": "(+1/0)", "above_valence_band_eV": {"HSE06": 0.85, "r2SCAN": 0.18, "r2SCAN_in_the_large_cell": 0.17}, "below_conduction_band_in_HSE06_eV": 2.79}, {"transition": "(0/-1)", "above_valence_band_eV": {"HSE06": 0.94, "r2SCAN": 0.26, "r2SCAN_in_the_large_cell": 0.27}, "below_conduction_band_in_HSE06_eV": 2.7}]}}, "states": [{"method": "HSE06", "charge": 2, "stable_for_fermi_levels_eV": [0.0, 0.76], "net_spin_μB": 2, "structure": "One Nb lies on a 6-fold site of Ti, with 6 O at 1.91 to 2.10 Å. One Y lies on a 6-fold site of Ti, with 6 O at 2.12 to 2.34 Å. Those two atoms are 3.89 Å apart. Its largest moments, in μB, are 0.90 on O and 0.89 on O.", "energy_eV": {"HSE06": -3407.937}, "of_which_Kumagai_Oba_correction_eV": 0.366, "nearest_atoms": ["Nb 0.00 -1.94 0.00", "Y 0.00 1.94 0.00", "O -0.01 -0.13 0.59", "O -0.01 -3.81 0.46", "O -1.89 -1.89 -0.44", "O 1.90 -1.88 -0.44", "O 0.00 -1.85 -1.99", "O 0.00 -1.99 2.09", "O -0.01 3.99 0.58", "O -2.05 1.92 -0.59", "O 2.06 1.92 -0.58", "O 0.00 1.92 -2.33", "O 0.01 1.92 2.34"], "next_state_found": {"method": "HSE06", "higher_by_eV": {"HSE06": 0.21}, "net_spin_μB": 2, "structure": "One Nb lies on a 6-fold site of Ti, with 6 O at 1.90 to 2.33 Å. One Y lies on a 6-fold site of Ti, with 6 O at 2.12 to 2.34 Å. Those two atoms are 3.86 Å apart. Its largest moments, in μB, are 0.90 on O and 0.87 on O."}}, {"method": "HSE06", "charge": 1, "stable_for_fermi_levels_eV": [0.76, 0.89], "net_spin_μB": 1, "structure": "One Nb lies on a 6-fold site of Ti, with 6 O at 1.89 to 2.03 Å. One Y lies on a 6-fold site of Ti, with 6 O at 2.12 to 2.32 Å. Those two atoms are 3.18 Å apart. Its largest moments, in μB, are 0.90 on O.", "energy_eV": {"HSE06": -3407.18}, "of_which_Kumagai_Oba_correction_eV": 0.15, "nearest_atoms": ["Nb 0.00 0.96 1.27", "Y 0.00 -0.96 -1.27", "O 0.00 -0.90 0.97", "O 1.91 1.01 1.66", "O -1.91 1.02 1.66", "O -0.01 1.11 -0.70", "O 0.00 1.03 3.26", "O 0.00 2.94 0.84", "O -0.01 -2.99 -0.65", "O -2.07 -0.90 -1.80", "O 2.07 -0.90 -1.79", "O 0.00 -0.91 -3.58"], "next_state_found": {"method": "HSE06", "higher_by_eV": {"HSE06": 0.17}, "net_spin_μB": 1, "structure": "One Nb lies on a 6-fold site of Ti, with 6 O at 1.88 to 2.04 Å. One Y lies on a 6-fold site of Ti, with 6 O at 2.12 to 2.24 Å. Those two atoms are 3.16 Å apart. Its largest moments, in μB, are 0.88 on O."}}, {"method": "HSE06", "charge": 0, "stable_for_fermi_levels_eV": [0.89, 3.65], "net_spin_μB": 0, "structure": "One Nb lies on a 6-fold site of Ti, with 6 O at 1.90 to 2.04 Å. One Y lies on a 6-fold site of Ti, with 6 O at 2.11 to 2.24 Å. Those two atoms are 3.87 Å apart.", "energy_eV": {"HSE06": -3406.289}, "of_which_Kumagai_Oba_correction_eV": 0, "nearest_atoms": ["Nb -1.94 0.00 0.02", "Y 1.94 0.00 -0.02", "O -0.12 0.00 0.57", "O -3.81 0.00 0.42", "O -1.90 -1.89 -0.46", "O -1.89 1.89 -0.46", "O -1.98 -0.01 2.05", "O -1.85 0.00 -2.02", "O 3.97 0.00 0.55", "O 1.90 -2.04 -0.60", "O 1.90 2.05 -0.60", "O 1.90 0.00 -2.25", "O 1.92 0.00 2.22"], "next_state_found": {"method": "HSE06", "higher_by_eV": {"HSE06": 0.03}, "net_spin_μB": 0, "structure": "One Nb lies on a 6-fold site of Ti, with 6 O at 1.88 to 2.04 Å. One Y lies on a 6-fold site of Ti, with 6 O at 2.12 to 2.24 Å. Those two atoms are 3.16 Å apart."}}], "search": {"charges_tried": [-2, -1, 0, 1, 2, 3], "r2SCAN_relaxations_in_the_small_cell": 244, "r2SCAN_relaxations_in_the_main_cell": 21, "HSE06_relaxations": 19}, "host_crystal": {"lattice": "relaxed in r²SCAN", "primitive_cell_Å": ["-3.7778 0.0000 0.0000", "0.0000 -3.7778 0.0000", "1.8889 1.8889 4.7916"], "atoms_Å": ["Ti 0.0000 -0.9445 1.1979", "Ti -1.8889 -0.9445 3.5937", "O 0.0000 -2.8334 0.7885", "O -1.8889 0.9445 4.0031", "O 0.0000 -0.9445 3.1843", "O -1.8889 -0.9445 1.6073"], "static_permittivity_in_r2SCAN_xx_yy_zz": [57.0, 57.0, 27.0], "supercells": {"small": {"atoms": 72, "nearest_image_Å": 9.6}, "main": {"atoms": 162, "nearest_image_Å": 12.8, "matrix": [[2, -1, 2], [1, -2, -2], [4, 1, 1]], "k_point": [0.23, -0.23, -0.208]}, "large": {"atoms": 324, "nearest_image_Å": 16.5}}}, "notes_on_the_results": {"notes_with_values_in_HSE06_unless_they_name_another_method": ["Nb_Ti–Y_Ti(+2) has a state in which atoms of the host have joined or left their sites to take the further holes, which isn't counted. It would lie under the less positive charges for a Fermi level below 1.12 eV. The state that is given lies 0.60 eV above it.", "Nb_Ti–Y_Ti(+3) has a state in which atoms of the host have joined or left their sites to take the further holes, which isn't counted. It would lie under the less positive charges for a Fermi level below 0.91 eV.", "Nb_Ti(+3) has a state in which atoms of the host have joined or left their sites to take the further holes, which isn't counted. It would lie under the less positive charges for a Fermi level below 0.75 eV.", "Y_Ti(+1) has a state in which atoms of the host have joined or left their sites to take the further holes, which isn't counted. It would lie under the less positive charges for a Fermi level below 1.15 eV. The state that is given lies 0.50 eV above it.", "Y_Ti(+2) has a state in which atoms of the host have joined or left their sites to take the further holes, which isn't counted. It would lie under the less positive charges for a Fermi level below 1.11 eV.", "In HSE06 the host traps a hole by itself, 0.51 eV from the band's edge, so a further one that a defect holds no more than 0.05 eV deeper isn't counted."]}, "run_times": ["search of many r²SCAN relaxations, four at a time, in the small cell, 9 runs (72 atoms): 462 to 1,524 s each on 16 vCPUs (AMD EPYC).", "r²SCAN relaxation, in the main cell, 22 runs: 55 to 837 s each on 8 vCPUs (AMD EPYC).", "HSE06 band edges, in the primitive cell (6 atoms): 9 s on 32 vCPUs (AMD EPYC).", "r²SCAN band edges, in the primitive cell, 2 runs (6 atoms): 6 to 23 s each on 32 vCPUs (AMD EPYC).", "HSE06 relaxation, in the main cell, 20 runs: 6 to 35 s each on one H100.", "r²SCAN relaxation, in the large cell, 5 runs: 5 to 22 s each on one H100."]}